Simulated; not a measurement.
{"formula": "Au8InSi2", "space_group": "C2/m", "property": "orbital make-up of the electronic states", "method": {"name": "r²SCAN, with Löwdin's projections of the states", "program": "our DFT code", "known_error": "In our tests on 61 crystals, our DFT code and VASP agreed within 0.05 eV on a centre and 1 point on a share nine times in ten, but another choice of orbitals often changes a share by 10 to 60% of itself, and typically moves a centre by 0.1 eV, or by 0.3 for an early metal's d and 0.7 for a metal's p."}, "notes": ["Our DFT code projects the states on free atoms' orbitals, made orthogonal by Löwdin's method, and our own script averages over energy, so counts and shares are approximate.", "A shell's centre is the mean energy of the middle 80% of its filled states, over all its element's atoms, and its marks are the means around their 10% and 90% points. Its count includes its share of the bonds, so a formally empty shell has one too.", "Energies are from the Fermi level, and states are counted down to −12 eV, or −17 for In 5s, In 5p and Si 3p. A shell may have gaps between its marks, so its centre is a mean and needn't be a level. Weight in a distant band can pull a mark far out, and the centre too.", "Densities of states are of both spins, and are converged to about 5%, except beside narrow peaks and in dips. Those at the Fermi level are averaged over about 0.1 eV, so beside a steep edge they take in its tail.", "The rest of the states lies in shells that aren't named, such as most elements' outer s, or in no orbital, as between the atoms. Most metals' empty p shells aren't projected on, so their neighbours' counts and shares take in part of that weight.", "These states are calculated without spin–orbit coupling, which would split Au 5d and In 5p."], "structure": {"cell": {"a": 7.832, "b": 10.749, "c": 4.84, "beta": 94.77}, "sites": [["Au", "4g", 0, 0.2635, 0], ["Au", "4i", 0.3718, 0, 0.1946], ["Au", "8j", 0.1967, 0.1316, 0.6209], ["In", "2a", 0, 0, 0], ["Si", "4h", 0, 0.3202, 0.5]], "relaxed_in": "r²SCAN", "starting_structure": "a calculated one from the Alexandria database"}, "values": {"filled_shells": {"Au 5d": {"electrons_per_atom": 9.7, "centre_eV": -4.81, "lower_mark_eV": -6.6, "upper_mark_eV": -3.1}, "In 5s": {"electrons_per_atom": 1.4, "centre_eV": -6.04, "lower_mark_eV": -8.4, "upper_mark_eV": -1.3}, "In 5p": {"electrons_per_atom": 2.4, "centre_eV": -3.59, "lower_mark_eV": -7.0, "upper_mark_eV": -0.5}, "Si 3p": {"electrons_per_atom": 3.1, "centre_eV": -4.82, "lower_mark_eV": -7.7, "upper_mark_eV": -0.7}}, "states_at_the_fermi_level_per_eV_per_atom": 0.28, "mean_states_per_eV_per_atom_in_ranges_from_the_fermi_level": {"−1.5 to 0 eV": 0.34, "−0.3 to 0 eV": 0.32, "0 to 0.3 eV": 0.23, "0 to 1.5 eV": 0.27}, "shares_at_the_fermi_level_percent": {"Si 3p": 27, "Au 5d": 24, "In 5p": 12, "In 5s": 3, "the rest": 33}, "states_at_the_fermi_level_per_eV_per_atom_of_its_element": {"Au 5d": 0.094, "In 5s": 0.1, "In 5p": 0.38, "Si 3p": 0.42}}, "ground_state": {"method": "r²SCAN", "program": "our DFT code", "energy_above_hull_meV_per_atom": 52, "magnetic_order": "none"}, "notes_on_the_results": {"notes": ["Within 1.5 eV of the Fermi level the density of states, per eV and atom and averaged over about 0.1 eV, is highest (0.39) at −0.90 eV. Within 1.5 eV of the Fermi level it is lowest (0.21) at +0.20 eV."]}, "run_times": {"this_property": ["Our DFT code, r²SCAN single point with density of states (11 atoms, 288 k-points, 1,694-point k-mesh for the density of states): 48 s on 16 vCPUs (AMD EPYC)."]}}